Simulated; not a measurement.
{"formula": "MnAl6", "space_group": "Cmcm", "property": "surface energy and work function", "of": {"face": "(1 1 0)", "termination": "Al, with 2 Al at 0.83 Å beneath it as cut"}, "method": {"name": "r²SCAN on a slab", "program": "dft", "known_error": "In our r²SCAN tests on four faces of Fe and Ni, work functions were 0.25 to 1.0 eV too low, and Fe's mean surface energy matched measurement; other magnets' are untested."}, "notes": ["The slab was started in the crystal's magnetic order, and no other was tried at the face.", "The surface stress is rough: in our test on one face of a metal, it went from 0.8 to 1.9 N/m with the mesh and the thickness.", "The moments are sizes, for each element's outermost atoms, however deep those lie. Each is within a sphere whose radius is about 0.4 of its atom's shortest bond, so a change in that bond at the face changes the value by that alone.", "The cut isn't flat, but goes round some atoms.", "The cut breaks 36.7 Al–Al (2.54 to 2.96 Å) and 4.6 Mn–Al (2.51 Å) bonds per nm², for the two new faces together.", "The slab is bare and stoichiometric. A learned potential (PET-OMat) chose its cut and starting positions, from which r²SCAN relaxed it. A reconstruction may have been missed, and no other thickness was tried.", "The remaining notes are on the crystal's structure and ground state.", "r²SCAN can give a metal moments that are too large, or that the real one lacks, and can choose the wrong order."], "structure": {"cell": {"a": 7.502, "b": 6.427, "c": 8.815}, "sites": [["Mn", "4c", 0, 0.0382, 0.25], ["Al", "8e", 0.1748, 0, 0], ["Al", "8f", 0, 0.3581, 0.1001], ["Al", "8g", 0.1835, 0.7111, 0.25]], "relaxed_in": "r²SCAN", "starting_structure": "a calculated one from the Materials Project", "slab": {"atoms": 42, "thickness_A": 14.6, "surface_cell": {"a": 4.94, "b": 8.82, "gamma": 90.0}}}, "values": {"surface_energy_J_per_m2": 1.3, "work_function_eV": 4.14, "tensile_surface_stress_averaged_over_directions_N_per_m": 0.9, "outer_atoms_move_out_from_slab_middle_A": {"Al": -0.25}, "moment_within_spheres_of_topmost_atoms_μB": {"Mn": 2.3}, "their_moment_within_spheres_in_the_crystal_μB": {"Mn": 1.63}}, "ground_state": {"method": "r²SCAN", "program": "dft", "energy_above_hull_meV_per_atom": 16, "magnetic_order": "antiferromagnetic"}, "notes_on_the_results": {"notes": ["Another cut of this face gives 1.29 J/m²."]}, "run_times": {"this_property": ["The learned potential PET-OMat, first guess at the structure, which DFT may not use (14 atoms): 8 s on 4 vCPUs (Intel Xeon).", "The learned potential PET-OMat, screening and relaxations of candidate slabs, 3 runs (at most 96 atoms): from 59 s (1 face) to 2.4 min (12 faces) on 16 vCPUs, summing to 4.5 min.", "r²SCAN relaxation in a fixed cell, 6 runs (spin-polarised, cell with vacuum): from 3.3 min (28 atoms, 64 k-points, 4 steps) to 15 min (56 atoms, 32 k-points, 7 steps) on 16 vCPUs (AMD EPYC), summing to 63 min.", "r²SCAN single point, 10 runs (spin-polarised): from 36 s (14 atoms, 968 k-points) to 20 min (56 atoms, 66 k-points, cell with vacuum) on 16 vCPUs, summing to 55 min.", "Together these used 33 vCPU-hours.", "These runs were for 6 cuts of its faces together."]}}